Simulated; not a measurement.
{"formula": "Zn3In2S6", "space_group": "P3m1", "property": "relaxed structure and formation energy", "method": {"name": "r²SCAN+rVV10", "program": "dft", "known_error": "On layered crystals in our tests, it missed measured formation enthalpies by 0.08 eV per atom and volumes by 1.9% on average. Its competing phases and elements may have used any of our builds. Put on one zero, their energies agreed within 0.13 meV per atom in nine of ten, but about one magnetic run in fifty ended in another state."}, "notes": ["The hull is built from a list of measured and predicted phases of these elements, in the same method. Most of those were relaxed by a learned potential and then loosely by DFT, which in a few left the potential's cell as it was.", "A label such as Zn1 counts that element's sites, in the structure's order.", "The formation energy is relative to hcp Zn, fcc In and orthorhombic S₈.", "Our list of phases has no other structure of this formula, so none was compared."], "caution": "Some of these results are doubtful; see the notes after them.", "values": {"formation_energy_eV_per_atom": -0.809, "energy_above_hull_meV_per_atom": 78, "cohesive_energy_eV_per_atom": 3.43, "band_gap_eV": 0.32, "gap_is_direct": true, "least_direct_gap_eV": 0.32, "density_g_per_cm3": 4.38, "volume_Å3_per_atom": 21.29, "magnetic_order": "none", "dimensions_of_bonding": 2, "is_polar": true, "nearest_neighbours_Å": {"Zn–S": 2.24, "In–S": 2.45}, "neighbours": {"Zn1, Zn2 and Zn3": "4 S at 2.24 to 2.43 Å [ZnS₄ tetrahedron, angles 105 to 113°]", "In1": "4 S (3 at 2.45 and 1 at 2.51 Å) [InS₄ tetrahedron, angles 104 to 114°]", "In2": "6 S (3 at 2.59 and 3 at 2.67 Å) [InS₆ octahedron, angles 85 to 96°]", "S1": "3 In at 2.45 Å", "S2": "4 Zn (3 at 2.31 and 1 at 2.43 Å)", "S3 and S6": "1 Zn at 2.24 to 2.43 Å and 3 In at 2.59 to 2.67 Å", "S4": "3 Zn at 2.38 Å and 1 In at 2.51 Å", "S5": "3 Zn at 2.33 Å"}, "shortest_distances_of_other_pairs_Å": {"Zn–Zn": 3.76, "In–In": 3.86}, "lowest_mixture_of_other_formulas": [{"formula": "ZnIn2S4", "space_group": "Fd-3m", "share_of_atoms": 0.636, "formation_energy_eV_per_atom": -0.838, "structure_is_from": "the Materials Project"}, {"formula": "ZnS", "space_group": "F-43m", "share_of_atoms": 0.364, "formation_energy_eV_per_atom": -0.973, "structure_is_from": "the Materials Project"}], "energy_above_that_mixture_meV_per_atom": 78}, "measured": ["Measured: band gap 2.74 eV (powder, diffuse reflectance).", "Measured: band gap 2.8 eV (optical absorption).", "Measured on Zn3In2S6 (hexagonal): density 4.23 g/cm³.", "Measured on Zn3In2S6 (hexagonal): density 4.31 g/cm³ (calculated from lattice parameters).", "Measured: volume 22.29 Å³/atom (diffraction)."], "structure": {"cell": {"a": 3.859, "c": 18.157}, "sites": [["Zn", "1a", 0, 0, 0], ["Zn", "1a", 0, 0, 0.4221], ["Zn", "1b", "1/3", "2/3", 0.5892], ["In", "1b", "1/3", "2/3", 0.1845], ["In", "1c", "2/3", "1/3", 0.7957], ["S", "1a", 0, 0, 0.2401], ["S", "1a", 0, 0, 0.556], ["S", "1a", 0, 0, 0.8764], ["S", "1b", "1/3", "2/3", 0.0461], ["S", "1b", "1/3", "2/3", 0.3847], ["S", "1b", "1/3", "2/3", 0.7232]], "relaxed_in": "r²SCAN+rVV10", "before_relaxation": {"source": "a calculated one from the Materials Project", "space_group": "P3m1", "cell": {"a": 3.906, "c": 18.784}, "sites": [["Zn", "1a", 0, 0, 0], ["Zn", "1a", 0, 0, 0.4266], ["Zn", "1b", "1/3", "2/3", 0.5981], ["In", "1b", "1/3", "2/3", 0.1764], ["In", "1c", "2/3", "1/3", 0.8028], ["S", "1a", 0, 0, 0.2313], ["S", "1a", 0, 0, 0.5636], ["S", "1a", 0, 0, 0.8804], ["S", "1b", "1/3", "2/3", 0.0429], ["S", "1b", "1/3", "2/3", 0.3894], ["S", "1b", "1/3", "2/3", 0.7323]]}}, "notes_on_the_results": {"notes": ["DFT reaches this structure both by itself and after a learned potential has taken the relaxation's first steps. No distortion of lower symmetry was looked for, except any that an order of spins or orbitals brings, so the crystal may be unstable against one.", "With a gap as narrow as this crystal's, r²SCAN+rVV10 can put the wrong valley lowest, as it does in Ge.", "Through its 4 S, Zn1 shares corners with 6 Zn (Zn–S–Zn 108°) and 6 In. Through its 4 S, Zn2 shares corners with 9 Zn (Zn–S–Zn 105 to 112°). Through its 4 S, Zn3 shares corners with 9 Zn (Zn–S–Zn 105 to 113°) and 3 In. Through its 4 S, In1 shares corners with 3 Zn and 6 In (In–S–In 104°). Through its 6 S, In2 shares edges with 6 In, and corners with 6 Zn.", "The strongest bonds, judged by their lengths, form layers, and the shortest contact between those is Zn–S at 3.30 Å.", "The relaxed crystal is itself among the listed phases, one from the Materials Project, and the Materials Project or the COD lists a sample in its space group.", "No moments survive from a start with parallel spins.", "The band gap is direct, at Γ. The valence bands are as high at A, to within 0.01 eV.", "In r²SCAN+rVV10, a gap as narrow as this crystal's is often half the real one, or less."]}, "run_times": {"relaxation_and_ground_state": ["r²SCAN+rVV10 single point, 6 runs (11 atoms): from 12 s (98 k-points, light settings) to 21 s (200 k-points) on 4 vCPUs (Intel Xeon), summing to 1.8 min.", "r²SCAN+rVV10 relaxation, 3 runs (11 atoms): from 8 s (200 k-points, 2 steps) to 22 s (144 k-points, 8 steps) on 16 vCPUs, summing to 39 s.", "r²SCAN+rVV10 single point with band energies (11 atoms, 144 k-points, bands at 79 k-points): 7 s on 16 vCPUs (AMD EPYC).", "r²SCAN+rVV10 single point with band energies (11 atoms, 144 k-points, bands at 12 k-points): 15 s on 4 vCPUs (Intel Xeon).", "Together these used 21 vCPU-minutes."]}}